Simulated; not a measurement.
{"formula": "K4RuO5", "space_group": "C2", "property": "refractive index and optical absorption", "method": {"name": "r²SCAN by independent particles, moved to HSE06's gap, without excitons, local fields, phonons or spin–orbit coupling", "program": "dft", "known_error": "We have no test on magnets, and in our tests on 54 other crystals with direct gaps over 1.2 eV, it missed the refractive index measured below the gap by 3% on average."}, "notes": ["In a magnet one shift for all transitions is crude, and those within an ion's own shell, which colour many such crystals, are missing.", "The onsets share the error of HSE06's gap. In our one test on a magnet of a 4d or 5d metal HSE06's gap was about 2 eV wider than the measured one, and in 44 magnetic insulators of 3d metals it missed by 0.7 eV on average.", "The remaining notes are on the crystal's structure and ground state.", "r²SCAN can choose the wrong magnetic order, or give one to a crystal that really has none."], "caution": "The crystal's structure or ground state is in some doubt; see the notes after the results.", "values": {"refractive_index_at_long_wavelengths": 1.88, "electronic_permittivity": 3.53, "refractive_index_at_589_nm": 1.98, "refractive_index_at_589_nm_by_polarisation": {"along b": 1.85, "at 62° from a": 1.93, "at 21° from c": 2.14}, "birefringence_at_long_wavelengths": 0.19, "birefringence_at_589_nm": 0.287, "abbe_number": null, "onset_of_direct_absorption_at_1_per_μm_eV": 2.69, "onset_above_band_gap_eV": 0.03, "onset_of_direct_absorption_at_10_per_μm_eV": 3.68, "direct_absorption_at_589_nm_per_μm": 0, "efficiency_of_an_ideal_solar_cell_0.5_μm_thick_by_direct_absorption_percent": 7.4}, "structure": {"cell": {"a": 11.13, "b": 5.617, "c": 7.562, "beta": 130.65}, "sites": [["K", "4c", 0.1199, 0, 0.8308], ["K", "4c", 0.1958, 0.5366, 0.6034], ["Ru", "2a", 0, 0.4814, 0], ["O", "2a", 0, 0.1629, 0], ["O", "4c", 0.0731, 0.4926, 0.824], ["O", "4c", 0.1847, 0.6179, 0.2458]], "relaxed_in": "r²SCAN", "starting_structure": "a calculated one from the Alexandria database"}, "ground_state": {"method": "r²SCAN", "program": "dft", "energy_above_hull_meV_per_atom": 25, "magnetic_order": "antiferromagnetic"}, "notes_on_the_results": {"notes": ["Every transition is moved up by 1.33 eV, which makes the least direct gap 2.69 eV, as in HSE06. The band gap in HSE06 is 2.66 eV, and without phonons nothing is absorbed between the two.", "The transition across r²SCAN's least direct gap is weak: its Kane energy 2|p|²/m is 0.04 eV, as a mean over polarisations. The first transition at that point whose mean Kane energy is 1 eV or more lies 1.28 eV higher.", "Some polarisation reaches 1 per μm at 2.69 eV, and at 2.80 eV all of them do, a spread of 0.11 eV. The first polarisation lies at 4° from a and the last at 53° from c, 82° apart.", "Up to 10 eV, the mean ε₂, smoothed by 0.1 eV, has 8 peaks, of which the lowest in energy and the most prominent are 0.64 at 2.8 eV, 7.5 at 3.9 eV, 5.7 at 6.8 eV and 3.3 at 8.9 eV.", "The mean index rises by 0.1284 from 656 to 486 nm, for an Abbe number of 7.6, which doesn't count, since the crystal absorbs at or near those wavelengths.", "Sunlight (AM1.5G) offers 4.4 mA/cm² above the band gap of 2.66 eV, of which a film 500 nm thick on a mirror, with no reflection at its front, absorbs 3.4. With only the radiative loss of a perfect absorber with that gap, a film's efficiency would be 7.4%.", "The remaining notes are on the crystal's structure and ground state.", "The crystal's relaxation began in space group I4 with 10 atoms in the primitive cell, and didn't keep that symmetry.", "The crystal lies 25 meV per atom above another structure of this formula, one built by analogy with a form of K₄MoO₅, in space group P-1.", "Without a U, the gap in r²SCAN of a compound with moments on an open d shell can be several times too narrow.", "The ground state leaves out spin–orbit coupling, which is strong on Ru, and can change or remove the moments, and with them the order and any gap."]}, "run_times": {"this_property": ["HSE06 single point with band energies (20 atoms, 24 k-points, bands at 5 k-points, spin-polarised): 61 s on 16 vCPUs (AMD EPYC).", "r²SCAN single point with independent-particle optics (20 atoms, 120 k-points, 60-point k-mesh for the optics, 164 bands, k·p interpolation between the k-points, spin-polarised): 33 s on 16 vCPUs (AMD EPYC).", "r²SCAN single point with independent-particle optics (20 atoms, 120 k-points, 1 k-point for the optics, 38 empty bands, spin-polarised): 72 s on 16 vCPUs (Intel Xeon).", "Together these used 44 vCPU-minutes."]}}